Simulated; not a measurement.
{"formula": "Ti3BBi", "space_group": "P6_3/mmc", "property": "relaxed structure and formation energy", "method": {"name": "r²SCAN", "program": "dft", "known_error": "On compounds other than oxides and halides in our tests, it missed measured formation enthalpies by 0.06 eV per atom and volumes by 1.6% on average. Its competing phases and elements may have used any of our builds. Put on one zero, their energies agreed within 0.13 meV per atom in nine of ten, but about one magnetic run in fifty ended in another state."}, "notes": ["A learned potential took the relaxation's first steps, and DFT finished it. No distortion of lower symmetry was looked for, except any that an order of spins or orbitals brings, so the crystal may be unstable against one.", "The values with spin–orbit coupling rest on a further run, with no atom moved. All the others leave it out. In our tests on four compounds of Pb, formation energies lay 0.12 eV per atom below measured enthalpies on average without the coupling, and 0.03 below with it.", "The hull is built from a list of measured and predicted phases of these elements, in the same method. Most of those were relaxed by a learned potential and then loosely by DFT, which in a few left the potential's cell as it was.", "In our tests the cohesive energies of 22 transition metals missed by 0.4 eV per atom on average, and a compound carries its elements' errors in proportion.", "Without spin–orbit coupling, which lowers free atoms of Tl, Pb, Bi and Po, the cohesive energy is too high.", "The states at the Fermi level are averaged over about 0.1 eV.", "The formation energy is relative to ω-Ti (lower in r²SCAN than its usual form), α-rhombohedral B and rhombohedral Bi.", "Our list of phases has no other structure of this formula, so none was compared."], "structure": {"cell": {"a": 6.088, "c": 5.049}, "sites": [["Ti", "6h", 0.8326, 0.6652, 0.25], ["B", "2a", 0, 0, 0], ["Bi", "2c", "1/3", "2/3", 0.25]], "relaxed_in": "r²SCAN", "before_relaxation": {"source": "a calculated one from the Alexandria database", "space_group": "P6_3/mmc", "cell": {"a": 6.121, "c": 5.07}, "sites": [["Ti", "6h", 0.8328, 0.6656, 0.25], ["B", "2a", 0, 0, 0], ["Bi", "2c", "1/3", "2/3", 0.25]]}}, "values": {"formation_energy_eV_per_atom": -0.403, "energy_above_hull_meV_per_atom": 103, "cohesive_energy_eV_per_atom": 4.91, "band_gap_eV": 0.0, "states_at_fermi_level_per_eV_per_atom": 0.41, "unenhanced_sommerfeld_coefficient_mJ_per_K2_per_mol_of_atoms": 0.97, "density_g_per_cm3": 7.45, "volume_Å3_per_atom": 16.21, "magnetic_order": "none", "formation_energy_with_spin_orbit_eV_per_atom": -0.377, "band_gap_with_spin_orbit_eV": 0.0, "states_at_fermi_level_with_spin_orbit_per_eV_per_atom": 0.4, "dimensions_of_bonding": 3, "is_polar": false, "nearest_neighbours_Å": {"Ti–B": 2.17, "Ti–Bi": 3.04}, "neighbours": {"Ti": "2 B at 2.17 Å (71° apart), 8 Ti (2 at 3.03, 2 at 3.06 and 4 at 3.08 Å) and 4 Bi (2 at 3.04 and 2 at 3.07 Å)", "B": "6 Ti at 2.17 Å [BTi₆ octahedron]", "Bi": "12 Ti (6 at 3.04 and 6 at 3.07 Å) [anticuboctahedron]"}, "lowest_mixture_of_other_formulas": [{"formula": "Ti2Bi", "space_group": "I4/mmm", "share_of_atoms": 0.6, "formation_energy_eV_per_atom": -0.248, "structure_is_from": "the Materials Project"}, {"formula": "TiB", "space_group": "Pnma", "share_of_atoms": 0.4, "formation_energy_eV_per_atom": -0.893, "structure_is_from": "the Materials Project"}], "energy_above_that_mixture_meV_per_atom": 103}, "notes_on_the_results": {"notes": ["No lower state came from starting with parallel spins."]}, "run_times": {"relaxation_and_ground_state": ["The learned potential PET-MAD, first guess at the structure, which DFT may not use (10 atoms): 12 s on 4 vCPUs (Intel Xeon).", "r²SCAN single point, 5 runs (10 atoms): from 11 s (252 k-points, light settings) to 21 s (640 k-points) on 4 vCPUs (Intel Xeon), summing to 87 s.", "r²SCAN relaxation (10 atoms, 288 k-points, 5 steps): 25 s on 4 vCPUs (Intel Xeon).", "r²SCAN single point with band energies (10 atoms, 392 k-points, bands at 136 k-points): 12 s on 16 vCPUs (Intel Xeon).", "r²SCAN single point with density of states (10 atoms, 150 k-points, 1,200-point k-mesh for the density of states): 20 s on 4 vCPUs (Intel Xeon).", "r²SCAN+SOC single point with density of states (10 atoms, 150 k-points, 1,200-point k-mesh for the density of states): 26 s on 16 vCPUs (Intel Xeon).", "Together these used 20 vCPU-minutes."]}}